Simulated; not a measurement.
{"formula": "LiMgInBr6", "space_group": "P-31c", "property": "relaxed structure and formation energy", "method": {"name": "r²SCAN+rVV10", "program": "dft"}, "notes": ["A learned potential took the relaxation's first steps, and DFT finished it. No distortion of lower symmetry was looked for, except any that an order of spins or orbitals brings, so the crystal may be unstable against one.", "The hull is built from a list of measured and predicted phases of these elements, in the same method. Most of those were relaxed by a learned potential and then loosely by DFT, which in a few left the potential's cell as it was.", "The formation energy is relative to bcc Li, hcp Mg, fcc In and solid Br₂.", "Our list of phases has no other structure of this formula, so none was compared.", "The gap of a halide in r²SCAN+rVV10 is typically 25 to 35% too narrow, by our tests."], "structure": {"cell": {"a": 6.693, "c": 12.37}, "sites": [["Li", "2b", 0, 0, 0], ["Mg", "2c", "1/3", "2/3", 0.25], ["In", "2d", "2/3", "1/3", 0.25], ["Br", "12i", 0.0027, 0.3457, 0.1266]], "relaxed_in": "r²SCAN+rVV10", "before_relaxation": {"source": "a calculated one from the Alexandria database", "space_group": "P-31c", "cell": {"a": 6.824, "c": 12.681}, "sites": [["Li", "2b", 0, 0, 0], ["Mg", "2c", "1/3", "2/3", 0.25], ["In", "2d", "2/3", "1/3", 0.25], ["Br", "12i", 0.0031, 0.3489, 0.1286]]}}, "values": {"formation_energy_eV_per_atom": -1.379, "energy_above_hull_meV_per_atom": 25, "cohesive_energy_eV_per_atom": 3.04, "band_gap_eV": 3.06, "gap_is_direct": true, "least_direct_gap_eV": 3.06, "density_g_per_cm3": 4.33, "volume_Å3_per_atom": 26.66, "magnetic_order": "none", "dimensions_of_bonding": 3, "is_polar": false, "nearest_neighbours_Å": {"Mg–Br": 2.66, "In–Br": 2.69, "Li–Br": 2.79}, "neighbours": {"Li": "6 Br at 2.79 Å [LiBr₆ octahedron]", "Mg": "6 Br at 2.66 Å [MgBr₆ octahedron]", "In": "6 Br at 2.69 Å [InBr₆ octahedron]", "Br": "1 Mg at 2.66 Å, 1 In at 2.69 Å and 1 Li at 2.79 Å"}, "shortest_distances_of_other_pairs_Å": {"Mg–In": 3.86}, "lowest_mixture_of_other_formulas": [{"formula": "InBr3", "space_group": "C2/m", "share_of_atoms": 0.444, "formation_energy_eV_per_atom": -1.007, "structure_is_from": "the Materials Project"}, {"formula": "Li2MgBr4", "space_group": "Cmmm", "share_of_atoms": 0.389, "formation_energy_eV_per_atom": -1.727, "structure_is_from": "the Materials Project"}, {"formula": "MgBr2", "space_group": "P-3m1", "share_of_atoms": 0.167, "formation_energy_eV_per_atom": -1.71, "structure_is_from": "the Materials Project"}], "energy_above_that_mixture_meV_per_atom": 25}, "notes_on_the_results": {"notes": ["Through its 6 Br, Li shares corners with 6 Mg and 6 In. Through its 6 Br, Mg shares edges with 3 In, and corners with 6 Li. Through its 6 Br, In shares edges with 3 Mg, and corners with 6 Li.", "No moments survive from a start with parallel spins.", "The band gap is direct, at Γ."], "on_the_method": {"known_error": "On compounds with a large volume per atom in our tests, it missed measured formation enthalpies by 0.06 eV per atom and volumes by 1.7% on average. Its competing phases and elements may have used any of our builds. Put on one zero, their energies agreed within 0.13 meV per atom in nine of ten, but about one magnetic run in fifty ended in another state."}}, "run_times": {"relaxation_and_ground_state": ["The learned potential PET-MAD, first guess at the structure, which DFT may not use (18 atoms): 11 s on 4 vCPUs (AMD EPYC).", "r²SCAN+rVV10 single point (18 atoms, 32 k-points, spin-polarised): 22 s on 4 vCPUs (Intel Xeon).", "r²SCAN+rVV10 single point (18 atoms, 108 k-points): 6 s on 16 vCPUs (Intel Xeon).", "r²SCAN+rVV10 relaxation (18 atoms, 32 k-points, 5 steps): 11 s on 16 vCPUs (Intel Xeon).", "r²SCAN+rVV10 single point with band energies (18 atoms, 32 k-points, bands at 24 k-points): 8 s on 16 vCPUs (Intel Xeon).", "r²SCAN+rVV10 single point with band energies (18 atoms, 32 k-points, bands at 3 k-points): 13 s on 4 vCPUs (Intel Xeon).", "Together these used 9.7 vCPU-minutes."]}}